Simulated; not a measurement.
{"step": "TaI5* + AlI3* → AlI4* + TaI4*", "face": "Al₃Ta(110)", "about": "Part of a network of reactions for the thermal atomic layer deposition of Al3Ta on itself. The slab was cut from the crystal at rev-vdW-DF2's lattice (a = 3.846, c = 8.550 Å), and is 8.1 Å thick, with its lowest 57% of atoms held and Al outermost. In rev-vdW-DF2 it had the lowest surface energy of 23 endings of 9 low-index faces that aren't polar, each in its smallest cell, at chemical potentials midway between those of the film's equilibria with its two neighbouring solids. In rev-vdW-DF2's tests of this slab with Cl, CO and an adatom, a finer k-mesh than the energies' moved an energy of adsorption by up to 0.01 eV (0.7%), a wider cell (where the site was the same) by 0.01 eV (0.6%), and more held layers by 0.04 eV (2.3%), where the percentages are of those energies' mean size.", "method": "Plane-wave PAW DFT in our DFT code. rev-vdW-DF2 made the structures and vibrations, from starts that learned potentials proposed, and r²SCAN+rVV10, optB88-vdW and RPBE are single points on those structures. optB88-vdW is close kin to rev-vdW-DF2, so their agreement shows little, and RPBE has no dispersion, so it binds large fragments too weakly. A star marks what is adsorbed. Each fragment is alone in its cell on a clean face, where a film that grows is crowded and rough. Energies are electronic, with no zero-point energy unless they say so. The slab is Al66Ta18, with its lowest 48 atoms held, in a cell of 1.40 nm² by 25 Å, with a dipole correction. Its k-mesh is 2×2 shifted for structures and 3×3 for energies, which are extrapolated from a Gaussian smearing of 0.2 eV. Each energy had a search for lower electronic states. rev-vdW-DF2's also tested for a magnet, and the other methods have spin only where it found one. Reactants and products are each at their lowest found, and apart, from runs that aren't among those timed here. For a metal complex that any cycle doses, a whole silane, H2, O2, O3 and N2O, that is only among the forms in which it lands from the gas.", "search": "The learned potential PET-MAD began 36 scans and 80 guesses with the bonds half made, and refined the lowest.", "known_errors": ["Against 9 binding energies of H, O and small molecules on Ru, Rh and Ir, derived from measurements, the mean absolute error was 0.33 eV (29% of the mean size) in rev-vdW-DF2, 0.49 (43%) in r²SCAN+rVV10, 0.33 (29%) in optB88-vdW and 0.29 (25%) in RPBE. In rev-vdW-DF2, all of them were too strong. RPBE's error is mostly that of NH₃ and two alkanes, which it binds too weakly or not at all. In rev-vdW-DF2, 7 differences between them of over 0.2 eV (0.61 on average) were 25% off, and 100% had the right sign. So rev-vdW-DF2 missed our pass mark (0.2 eV and 25%, with differences under 50% off and 85% right in sign). Trends between faces are barely tested. No measured case had a halogen, a precursor or a large ligand, or was on Mo or a compound.", "In all 26 whole reactions that were checked against tabulated enthalpies (of metal halides, carbonyls and RuO₄), all four methods put the way from the gaseous precursor to the film too far uphill, by a mean 1.6 to 1.9 eV a molecule (47% to 57% of the mean size). Their spread doesn't show this error, and how it's shared among the steps is unknown.", "A random 162 steps were searched again on PET-MAD alone, about three times as hard and from another seed. In rev-vdW-DF2 its top was over 0.1 eV lower (about 14% of a typical barrier) in 24, and that much higher in 11. Only 10 of the lower ones were converged saddles that lead to the products, and those were at most 0.5 eV lower.", "As a test of the program alone, VASP made r²SCAN+rVV10 single points on the same structures for 1099 steps of smaller fragments without spin. Its barriers differed from our DFT code's by a mean 0.004 eV (0.6% of their mean size), and by at most 0.03."], "outcome": "Its barrier is unknown, which doesn't show that the step is slow. The search with the potential found no path from these reactants to these products.", "reaction_energy_eV": {"rev-vdW-DF2": -0.65, "r²SCAN+rVV10": -0.39, "optB88-vdW": -0.61, "RPBE": -0.39, "range": "0.26 eV, 51% of their mean size (0.26 eV without RPBE)", "signs": "agree"}, "doubts": ["Some of these results are doubtful; see the notes after them."], "notes_on_the_results": {"doubts": ["AlI4* is 0.48 eV higher in rev-vdW-DF2 in the lowest pose found with no bond past the usual limit."]}, "run_times": ["a search for a fragment's poses with the learned potential PET-MAD (118 atoms): 896 s on 16 vCPUs (AMD EPYC).", "a search for a step's saddles with the learned potential PET-MAD (122 atoms): 6,521 s on 16 vCPUs (Intel Xeon)."]}